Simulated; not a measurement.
{"material": "amorphous SiO₂/largely crystalline HfO₂ with an oxide layer of 75% W and 25% Ce", "family": "dipole layers between amorphous silica and largely crystalline hafnia", "design": {"dopant": "W", "codopant": "Ce", "share": 25}, "added_cations_1e14_per_cm2": {"Ce": 1.81, "W": 5.44}, "method": "Learned potentials made this structure. NEP89 quenched the two films, and PET-MAD relaxed them, and then, with every mass set to 25 u, melted the middle of the stack at 5000 K, held it at 3200 K for 4.5 ps, cooled it to 1400 K in 9 ps and then to 100 K, and relaxed it. r²SCAN at 500 eV (PAW, Γ point, dipole correction) then relaxed it for up to 12 steps, towards 0.12 eV/Å. Atoms tagged 0 stayed where the potentials put them, and those tagged 2 moved as one body. The undoped stacks' and crystalline oxides' values were calculated beforehand in the DFT code, with the same PAW files. A threshold shift is the vacuum step of a blank, which is the same stack with a layer of HfO₂, less this stack's.", "check_against_measurements": "This method missed its check: for six elements, differences between mean shifts were 0.32 V off, where 0.25 was allowed and predicting no change gives 0.44. That supports a large change's direction, and not its size. The other quantities are unchecked. No measured shift was compared for Ce. No measured shift was compared for W.", "limits": "There is no silicon channel, gate metal or fixed charge, and the layer was put at the interface by hand. The potentials have no explicit long-range electrostatics. PET-MAD's energies favour large dipoles more than r²SCAN's do, so it probably exaggerates differences between layers. The slab's free faces can set its gap. The melt's height is fixed by an assumed volume for each oxide, which the added thickness mostly repeats.", "note": "This is one small glass. Its step scatters from glass to glass by 0.6 to 1.2 V, depending on the layer, so only the mean of many is a prediction. A state's shares are as the DFT code divides it among the atoms, and another division would give other shares.", "zero_of_the_shifts": "The blank only adds HfO₂ to HfO₂, which should shift nothing, yet its vacuum step lies 0.26 ± 0.05 V from that of the stack with no layer, for an unknown cause. So the zero of these shifts is unsure by about that much, and those from the blank were mostly more negative than the measured ones.", "threshold_shift_of_all_cells_V": {"mean": -0.38, "standard_error": 0.066, "cells": 123, "mean_from_the_stack_with_no_layer": -0.108}, "r2SCAN": {"vacuum_step_hafnia_less_silica_eV": -1.021, "slab_gap_eV": 1.353, "highest_filled_state_shares": {"Si": 0.0, "O": 0.94, "Hf": 0.04, "W": 0.01, "Ce": 0.0}, "lowest_empty_state_shares": {"Si": 0.0, "O": 0.02, "Hf": 0.0, "W": 0.0, "Ce": 0.98}, "threshold_shift_V": -0.595, "largest_force_left_eV_per_angstrom": 0.172, "dopants": {"Ce": {"effective_coordination_number": 4.86, "oxygen_bond_angstrom": 2.245, "share_of_its_oxygens_on_Si": 0.22, "share_of_its_oxygens_on_Hf": 0.44}, "W": {"effective_coordination_number": 4.46, "oxygen_bond_angstrom": 1.829, "share_of_its_oxygens_on_Si": 0.19, "share_of_its_oxygens_on_Hf": 0.41}}, "Si_O_Si_bridges": 45, "oxygens_on_one_Si": 6, "O_O_bonds": 0}, "structure_from_the_learned_potentials": {"cell_angstrom": [10.5, 10.5, 30.0], "elements": "Si O Si O O O O O O Si O O O O Si Si O Si O Si O O O O Si O Si Si O O Si O O Si Si Si O O O Si O Si O O O Si Si Si Si O O O O O O O O O O O Si Si O O Si O O Si O O O O Hf O O O O O O O O O O O Hf Hf Hf O Hf O O O O O Hf Hf O O Hf O Hf O O O Hf O O O O Hf Hf O O Hf O O O O Hf Hf O O Hf Hf O O Hf O O Hf O O O Hf Hf O O O Hf O Hf O Hf O O O O W O O O O Ce O W O O O O W O O O O O O O W O W O O Ce W", "tags": "111010101100101011100001100001100000100110101101111001101110001000011100111121222112111212221112212122221211222122212111211211122111122112212222111111111111111111111111111111", "positions_angstrom": [[3.971, 9.608, 11.355], [10.477, 1.174, 10.259], [1.686, 8.292, 12.926], [9.895, 1.526, 5.983], [6.584, 2.831, 12.557], [2.95, 8.216, 5.261], [3.005, 9.198, 12.581], [3.954, 6.67, 8.685], [9.122, 2.904, 11.863], [10.07, 1.595, 11.791], [7.539, 0.433, 5.214], [5.524, 9.154, 5.186], [1.355, 7.39, 11.628], [8.316, 4.594, 7.626], [6.738, 8.89, 10.566], [4.426, 3.384, 8.508], [2.566, 1.543, 15.069], [7.221, 4.524, 8.804], [2.068, 2.544, 10.195], [0.412, 2.685, 6.526], [1.203, 8.597, 7.172], [1.874, 0.763, 8.15], [1.94, 2.366, 6.109], [7.383, 5.951, 9.542], [8.132, 6.301, 10.937], [10.326, 4.081, 5.961], [7.068, 9.426, 5.656], [8.041, 10.284, 8.255], [0.317, 2.795, 8.155], [5.943, 8.147, 9.385], [9.731, 10.157, 13.885], [9.375, 7.399, 7.206], [2.1, 6.208, 6.755], [9.219, 7.242, 5.589], [4.06, 9.236, 5.915], [2.875, 1.327, 6.96], [0.848, 1.978, 12.733], [3.12, 4.274, 8.18], [8.546, 5.795, 5.264], [7.7, 3.582, 11.587], [5.584, 9.422, 11.592], [1.636, 7.568, 5.982], [7.718, 7.827, 11.31], [5.764, 4.244, 8.155], [7.437, 3.413, 9.992], [3.453, 2.208, 10.933], [8.265, 1.59, 6.091], [4.434, 8.166, 8.87], [0.562, 6.877, 10.334], [4.568, 3.003, 10.08], [7.599, 10.068, 9.807], [0.289, 7.352, 5.056], [3.415, 0.221, 5.916], [9.735, 6.09, 10.81], [3.509, 8.81, 10.028], [9.588, 9.929, 7.92], [7.655, 5.149, 11.988], [3.741, 0.648, 10.967], [9.287, 0.359, 12.47], [7.849, 1.303, 7.67], [10.303, 8.498, 7.969], [2.657, 5.803, 8.23], [1.491, 5.979, 9.358], [7.112, 9.356, 7.288], [8.732, 4.411, 6.082], [4.313, 8.902, 7.466], [8.168, 8.371, 5.054], [1.041, 1.771, 9.182], [0.43, 9.147, 13.441], [0.034, 8.164, 9.514], [4.19, 2.051, 7.606], [7.878, 3.098, 5.59], [4.16, 4.774, 19.352], [2.451, 3.502, 19.241], [0.873, 6.014, 21.249], [4.581, 9.818, 17.6], [0.854, 4.349, 24.945], [0.693, 0.4, 17.64], [4.355, 4.349, 24.945], [0.855, 9.598, 24.945], [9.607, 1.94, 22.936], [4.365, 0.842, 21.324], [6.442, 7.702, 15.593], [7.855, 9.597, 24.944], [7.637, 10.034, 19.58], [6.309, 3.431, 16.884], [6.103, 7.266, 20.784], [4.356, 9.597, 24.945], [1.041, 10.09, 19.499], [6.106, 9.915, 23.125], [6.104, 1.942, 22.936], [9.606, 9.914, 23.124], [6.062, 8.686, 19.274], [8.059, 10.037, 17.577], [0.852, 4.722, 19.536], [2.604, 8.447, 24.516], [4.352, 7.157, 24.883], [9.552, 5.977, 19.414], [9.606, 3.198, 24.518], [0.893, 8.607, 21.084], [4.356, 5.782, 23.415], [7.857, 4.348, 24.946], [7.858, 7.156, 24.886], [4.357, 1.908, 24.892], [9.721, 7.392, 20.861], [2.605, 4.666, 23.127], [6.435, 4.832, 15.298], [6.724, 3.055, 18.935], [9.606, 4.662, 23.123], [6.106, 3.197, 24.518], [9.606, 8.446, 24.516], [7.744, 0.781, 21.271], [0.855, 7.156, 24.889], [4.357, 0.535, 23.42], [2.6, 7.193, 22.931], [4.468, 3.357, 20.788], [0.856, 1.907, 24.891], [6.071, 5.766, 19.409], [7.883, 4.701, 19.524], [2.668, 2.179, 20.807], [2.607, 1.945, 22.937], [10.321, 8.405, 18.919], [9.616, 2.187, 20.831], [2.605, 3.199, 24.52], [0.962, 0.817, 21.175], [2.886, 0.725, 19.348], [2.621, 7.437, 20.819], [6.107, 4.665, 23.127], [6.106, 7.19, 22.933], [6.128, 2.149, 20.79], [4.358, 8.622, 20.896], [7.253, 1.677, 16.281], [7.835, 6.04, 21.281], [7.857, 0.532, 23.418], [0.855, 5.784, 23.415], [0.799, 3.323, 21.093], [5.894, 0.65, 19.397], [7.856, 1.906, 24.887], [0.857, 0.535, 23.418], [1.822, 4.102, 14.232], [7.858, 5.782, 23.416], [9.609, 7.19, 22.933], [6.105, 8.447, 24.515], [2.607, 9.918, 23.128], [2.667, 8.814, 19.189], [0.451, 8.12, 16.209], [4.956, 2.901, 15.136], [10.272, 7.22, 17.486], [7.912, 3.339, 21.09], [3.573, 5.799, 15.992], [8.485, 7.218, 17.187], [8.042, 8.516, 20.798], [9.56, 1.428, 17.236], [10.335, 0.85, 14.849], [4.342, 9.884, 19.337], [0.317, 2.966, 16.092], [9.681, 3.356, 19.073], [9.504, 0.599, 19.494], [0.66, 5.656, 17.508], [5.165, 2.229, 13.568], [4.625, 4.003, 17.644], [2.098, 7.242, 14.084], [3.687, 2.626, 12.51], [4.336, 6.115, 21.275], [4.229, 5.417, 13.337], [8.732, 6.203, 14.673], [8.416, 9.628, 14.636], [7.471, 6.209, 15.824], [7.738, 4.846, 17.348], [1.143, 2.352, 14.619], [5.444, 0.55, 13.899], [2.57, 6.053, 19.344], [6.727, 9.924, 15.939], [2.92, 5.618, 14.434]]}, "structure_after_r2SCAN": {"cell_angstrom": [10.5, 10.5, 30.0], "elements": "Si O Si O O O O O O Si O O O O Si Si O Si O Si O O O O Si O Si Si O O Si O O Si Si Si O O O Si O Si O O O Si Si Si Si O O O O O O O O O O O Si Si O O Si O O Si O O O O Hf O O O O O O O O O O O Hf Hf Hf O Hf O O O O O Hf Hf O O Hf O Hf O O O Hf O O O O Hf Hf O O Hf O O O O Hf Hf O O Hf Hf O O Hf O O Hf O O O Hf Hf O O O Hf O Hf O Hf O O O O W O O O O Ce O W O O O O W O O O O O O O W O W O O Ce W", "tags": "111010101100101011100001100001100000100110101101111001101110001000011100111121222112111212221112212122221211222122212111211211122111122112212222111111111111111111111111111111", "positions_angstrom": [[4.048, 9.64, 11.301], [10.538, 1.209, 10.277], [1.86, 8.24, 12.877], [9.895, 1.526, 5.983], [6.542, 2.707, 12.534], [2.95, 8.216, 5.261], [3.073, 9.266, 12.528], [3.954, 6.67, 8.685], [9.085, 2.825, 11.886], [10.163, 1.643, 11.806], [7.539, 0.433, 5.214], [5.524, 9.154, 5.186], [1.441, 7.381, 11.579], [8.316, 4.594, 7.626], [6.782, 8.837, 10.556], [4.426, 3.384, 8.508], [3.253, 1.673, 14.69], [7.226, 4.492, 8.814], [2.16, 2.535, 10.173], [0.412, 2.685, 6.526], [1.203, 8.597, 7.172], [1.874, 0.763, 8.15], [1.94, 2.366, 6.109], [7.414, 5.906, 9.572], [8.158, 6.235, 10.974], [10.326, 4.081, 5.961], [7.068, 9.426, 5.656], [8.041, 10.284, 8.255], [0.317, 2.795, 8.155], [5.976, 8.111, 9.369], [10.104, 10.166, 13.948], [9.375, 7.399, 7.206], [2.1, 6.208, 6.755], [9.219, 7.242, 5.589], [4.06, 9.236, 5.915], [2.875, 1.327, 6.96], [0.966, 2.17, 12.667], [3.12, 4.274, 8.18], [8.546, 5.795, 5.264], [7.652, 3.498, 11.602], [5.641, 9.403, 11.574], [1.636, 7.568, 5.982], [7.737, 7.77, 11.32], [5.764, 4.244, 8.155], [7.435, 3.369, 9.991], [3.555, 2.235, 10.937], [8.265, 1.59, 6.091], [4.466, 8.153, 8.858], [0.576, 6.863, 10.333], [4.636, 3.035, 10.061], [7.636, 10.028, 9.808], [0.289, 7.352, 5.056], [3.415, 0.221, 5.916], [9.769, 6.069, 10.85], [3.555, 8.826, 10.004], [9.588, 9.929, 7.92], [7.676, 5.07, 12.006], [3.862, 0.673, 10.906], [9.594, 0.346, 12.561], [7.849, 1.303, 7.67], [10.303, 8.498, 7.969], [2.657, 5.803, 8.23], [1.484, 5.959, 9.345], [7.112, 9.356, 7.288], [8.732, 4.411, 6.082], [4.313, 8.902, 7.466], [8.168, 8.371, 5.054], [1.088, 1.799, 9.185], [0.605, 8.989, 13.511], [0.029, 8.144, 9.512], [4.19, 2.051, 7.606], [7.878, 3.098, 5.59], [5.016, 4.953, 19.365], [3.312, 3.681, 19.216], [1.727, 6.171, 21.194], [5.406, 10.132, 17.713], [1.724, 4.505, 24.903], [1.485, 0.497, 17.581], [5.225, 4.505, 24.903], [1.725, 9.754, 24.904], [10.477, 2.096, 22.894], [5.211, 0.918, 21.204], [7.062, 7.808, 15.874], [8.725, 9.753, 24.903], [8.493, 10.171, 19.62], [7.023, 3.592, 16.812], [6.99, 7.405, 20.759], [5.226, 9.754, 24.904], [1.869, 10.239, 19.46], [6.976, 10.071, 23.084], [6.974, 2.098, 22.894], [10.476, 10.07, 23.083], [6.876, 8.863, 19.305], [8.84, 10.135, 17.625], [1.702, 4.875, 19.473], [3.474, 8.603, 24.474], [5.222, 7.314, 24.841], [10.4, 6.145, 19.328], [10.476, 3.354, 24.476], [1.73, 8.767, 21.049], [5.226, 5.939, 23.373], [8.727, 4.504, 24.904], [8.728, 7.312, 24.844], [5.227, 2.064, 24.851], [10.576, 7.528, 20.817], [3.475, 4.823, 23.085], [7.07, 4.983, 15.268], [7.522, 3.248, 18.895], [10.476, 4.818, 23.081], [6.976, 3.353, 24.477], [10.476, 8.603, 24.475], [8.634, 0.967, 21.25], [1.725, 7.312, 24.848], [5.227, 0.692, 23.378], [3.47, 7.349, 22.89], [5.311, 3.482, 20.776], [1.726, 2.063, 24.85], [6.942, 5.944, 19.364], [8.744, 4.851, 19.432], [3.476, 2.366, 20.767], [3.477, 2.101, 22.896], [11.153, 8.532, 18.882], [10.471, 2.342, 20.791], [3.475, 3.355, 24.478], [1.79, 0.979, 21.138], [3.671, 0.908, 19.329], [3.457, 7.596, 20.79], [6.977, 4.821, 23.086], [6.976, 7.347, 22.892], [7.029, 2.36, 20.741], [5.206, 8.821, 20.962], [7.915, 1.758, 16.373], [8.712, 6.182, 21.225], [8.727, 0.689, 23.376], [1.725, 5.94, 23.374], [1.656, 3.483, 21.05], [6.809, 0.828, 19.403], [8.726, 2.062, 24.846], [1.727, 0.691, 23.377], [2.181, 4.134, 14.033], [8.728, 5.938, 23.374], [10.479, 7.346, 22.892], [6.975, 8.604, 24.474], [3.477, 10.075, 23.087], [3.55, 9.002, 19.224], [1.461, 8.258, 16.245], [5.52, 2.994, 15.17], [11.165, 7.334, 17.437], [8.77, 3.517, 21.034], [4.051, 5.693, 15.772], [9.438, 7.29, 16.96], [8.895, 8.65, 20.813], [10.259, 1.388, 17.187], [10.975, 0.802, 14.787], [5.179, 10.122, 19.524], [0.966, 2.943, 15.964], [10.523, 3.509, 19.04], [10.344, 0.738, 19.462], [1.508, 5.741, 17.459], [5.207, 2.125, 13.71], [5.423, 4.258, 17.619], [2.445, 7.189, 13.952], [3.82, 2.659, 12.471], [5.199, 6.282, 21.224], [4.605, 5.43, 13.09], [9.181, 6.462, 14.421], [8.843, 9.778, 14.838], [8.142, 6.353, 15.774], [8.516, 4.968, 17.242], [1.656, 2.368, 14.437], [5.724, 0.508, 14.071], [3.424, 6.232, 19.301], [7.189, 10.085, 16.193], [3.34, 5.605, 14.236]]}, "run_times": ["melt and quench of 2 cells with the learned potential PET-MAD, 64 runs (174 atoms): 2,205 to 5,605 s each on 4 vCPUs (AMD EPYC, Intel Xeon).", "r²SCAN relaxation, 128 runs (174 atoms): 479 to 16,549 s each on 16 vCPUs (AMD EPYC, Intel Xeon).", "HSE06 single point, 4 runs (174 atoms): 662 to 1,140 s each on 16 vCPUs (AMD EPYC, Intel Xeon)."]}